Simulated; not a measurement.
{"formula": "Zr", "space_group": "P6_3/mmc", "property": "relaxed structure and ground state", "method": {"name": "HSEsol", "program": "dft", "in_general": "The crystal is relaxed with density functional theory in a plane-wave PAW code, using HSEsol, a hybrid of PBEsol with a quarter of exact exchange at short range, with spin. DFT starts from a learned potential's guess (PET-MAD or PET-OMat) where that lies near the starting structure, and from the starting structure too where the guess goes far. A few collinear magnetic orders are tried wherever a moment survives, and the relaxation keeps the starting symmetry unless such an order lowers it. All this is at 0 K, for perfectly ordered crystals, without zero-point energy, spin–orbit coupling, a Hubbard U or long-range dispersion forces. Here r²SCAN relaxes each crystal first and searches its magnetic orders. HSEsol then relaxes it again on a coarser k-mesh, and its energy is corrected to the usual mesh by the change that r²SCAN shows between the two. In HSE06, where we tested it, that leaves an error of about 2 meV per atom in an insulator, and up to 20 in a metal. Where both functionals give a crystal no moments and a gap of over 0.15 eV, and r²SCAN shows that the coarser mesh displaces its structure, that is corrected in the same way.", "caveats": ["HSEsol keeps HSE06's screening length, which HSE06's authors chose partly by its agreement with 13 solids' measured band gaps."]}, "notes": ["HSEsol began from r²SCAN's result, and ran on a coarser k-mesh. Its energy is corrected to the usual mesh by the change that r²SCAN shows between the two, which in a metal leaves it uncertain by 5 to 20 meV per atom."], "structure": {"cell": {"a": 3.22, "c": 5.094}, "sites": [["Zr", "2c", "1/3", "2/3", 0.25]], "relaxed_in": "HSEsol", "starting_structure": "a measured one from the Crystallography Open Database", "before_relaxation": {"space_group": "P6_3/mmc", "cell": {"a": 3.232, "c": 5.147}, "sites": [["Zr", "2c", "1/3", "2/3", 0.25]]}}, "values": {"volume_Å3_per_atom": 22.88, "density_g_per_cm3": 6.62, "formation_energy_eV_per_atom": 0.012, "band_gap_eV": 0.0, "magnetic_order": "none"}, "measured": ["Measured at an unlisted temperature: a = 3.232 Å and c = 5.147 Å (Wyckoff, Crystal Structures, volume 1, 1963; COD 9008523). The relaxed volume is 1.8% smaller."], "notes_on_the_results": {"notes": ["Relaxed Zr: space group P6_3/mmc, 2 atoms in the primitive cell, 22.88 Å³ per atom, 6.62 g/cm³", "Neighbours: Zr has 12 Zr (6 at 3.15 and 6 at 3.22 Å) [anticuboctahedron].", "Formation energy: 0.012 eV per atom, from ω-Zr (space group P6/mmm; HSEsol puts this form 12 meV per atom lower than hcp Zr).", "Magnetism: no moments. No lower state with moments came from a search in r²SCAN.", "r²SCAN had relaxed the crystal to 23.50 Å³ per atom.", "Band gap (HSEsol): none, so it is a metal."]}, "run_times": {"this_calculation": ["r²SCAN single point, 5 runs (2 atoms): from 3 s (1,152 k-points) to 7 s (1,352 k-points, spin-polarised, light settings) on 4 vCPUs, summing to 24 s.", "r²SCAN relaxation, 2 runs (2 atoms): 6 s (2,250 k-points, 5 steps) and 14 s (5,200 k-points, 4 steps) on 4 vCPUs.", "HSEsol relaxation (2 atoms, 1,152 k-points, 5 steps): 1.8 min on 16 vCPUs (AMD EPYC).", "Together these used 32 vCPU-minutes."]}}